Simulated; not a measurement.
{"formula": "LaPtAl11", "space_group": "C2/m", "property": "relaxed structure and formation energy", "method": {"name": "r²SCAN", "program": "dft", "known_error": "On alloys and other crystals with few anions or none in our tests, it missed measured formation enthalpies by 0.05 eV per atom and volumes by 1.5% on average. Its competing phases and elements may have used any of our builds. Put on one zero, their energies agreed within 0.13 meV per atom in nine of ten, but about one magnetic run in fifty ended in another state."}, "notes": ["A learned potential took the relaxation's first steps, and DFT finished it. No distortion of lower symmetry was looked for, except any that an order of spins or orbitals brings, so the crystal may be unstable against one.", "The values with spin–orbit coupling rest on a further run, with no atom moved. All the others leave it out.", "The hull is built from a list of measured and predicted phases of these elements, in the same method. Most of those were relaxed by a learned potential and then loosely by DFT, which in a few left the potential's cell as it was.", "In our tests the cohesive energies of 22 transition metals missed by 0.4 eV per atom on average, and a compound carries its elements' errors in proportion.", "The states at the Fermi level are averaged over about 0.1 eV.", "A label such as Al1 counts that element's sites, in the structure's order.", "The formation energy is relative to double hcp La, fcc Pt and fcc Al.", "Our list of phases has no other structure of this formula, so none was compared."], "structure": {"cell": {"a": 5.194, "b": 12.75, "c": 7.244, "beta": 110.06}, "sites": [["La", "2a", 0, 0, 0], ["Pt", "2d", 0, 0.5, 0.5], ["Al", "2c", 0, 0, 0.5], ["Al", "4e", 0.25, 0.25, 0], ["Al", "8j", 0.1111, 0.3896, 0.2293], ["Al", "8j", 0.1745, 0.1771, 0.3572]], "relaxed_in": "r²SCAN", "before_relaxation": {"source": "a calculated one from the Alexandria database", "space_group": "C2/m", "cell": {"a": 5.258, "b": 12.68, "c": 7.367, "beta": 110.13}, "sites": [["La", "2a", 0, 0, 0], ["Pt", "2d", 0, 0.5, 0.5], ["Al", "2c", 0, 0, 0.5], ["Al", "4e", 0.25, 0.25, 0], ["Al", "8j", 0.1106, 0.3898, 0.2281], ["Al", "8j", 0.1764, 0.1767, 0.3574]]}}, "values": {"formation_energy_eV_per_atom": -0.327, "energy_above_hull_meV_per_atom": 79, "cohesive_energy_eV_per_atom": 4.11, "band_gap_eV": 0.0, "states_at_fermi_level_per_eV_per_atom": 0.41, "unenhanced_sommerfeld_coefficient_mJ_per_K2_per_mol_of_atoms": 0.97, "density_g_per_cm3": 4.65, "volume_Å3_per_atom": 17.33, "magnetic_order": "none", "formation_energy_with_spin_orbit_eV_per_atom": -0.324, "band_gap_with_spin_orbit_eV": 0.0, "states_at_fermi_level_with_spin_orbit_per_eV_per_atom": 0.41, "dimensions_of_bonding": 3, "is_polar": false, "nearest_neighbours_Å": {"Al–Al": 2.6, "Pt–Al": 2.6, "La–Al": 3.32}, "neighbours": {"La": "18 Al at 3.32 to 3.62 Å and 2 Pt at 3.66 Å", "Pt": "10 Al (2 at 2.60, 4 at 2.63 and 4 at 2.80 Å) and 2 La at 3.66 Å [icosahedron]", "Al1": "2 Pt at 2.60 Å, 8 Al (4 at 2.68 and 4 at 2.76 Å) and 2 La at 3.62 Å [icosahedron]", "Al2": "10 Al at 2.60 to 2.92 Å and 2 La at 3.44 Å [icosahedron]", "Al3": "1 Pt at 2.63 Å, 9 Al at 2.68 to 3.12 Å and 2 La at 3.34 and 3.35 Å [distorted icosahedron]", "Al4": "12 Al at 2.69 to 3.30 Å, 1 Pt at 2.80 Å and 1 La at 3.32 Å"}, "lowest_mixture_of_other_formulas": [{"formula": "LaPtAl6", "space_group": "P4/mmm", "share_of_atoms": 0.615, "formation_energy_eV_per_atom": -0.658, "structure_is_from": "Alexandria"}, {"formula": "Al", "share_of_atoms": 0.385}], "energy_above_that_mixture_meV_per_atom": 79}, "notes_on_the_results": {"notes": ["No moments survive from a start with parallel spins."]}, "run_times": {"relaxation_and_ground_state": ["The learned potential PET-MAD, first guess at the structure, which DFT may not use (13 atoms): 13 s on 4 vCPUs (AMD EPYC).", "r²SCAN single point, 2 runs (13 atoms): 10 s (160 k-points, light settings) and 11 s (48 k-points, spin-polarised) on 4 vCPUs.", "r²SCAN single point, 2 runs (13 atoms): 6 s (160 k-points, spin-polarised, light settings) and 11 s (450 k-points) on 16 vCPUs (AMD EPYC).", "r²SCAN relaxation, 2 runs (13 atoms): 14 s (192 k-points, 7 steps) and 18 s (450 k-points, 6 steps) on 16 vCPUs (AMD EPYC).", "r²SCAN single point with band energies (13 atoms, 240 k-points, bands at 330 k-points): 11 s on 16 vCPUs (AMD EPYC).", "r²SCAN single point with density of states (13 atoms, 96 k-points, 768-point k-mesh for the density of states): 10 s on 16 vCPUs (AMD EPYC).", "r²SCAN+SOC single point with density of states (13 atoms, 96 k-points, 768-point k-mesh for the density of states): 24 s on 16 vCPUs (AMD EPYC).", "Together these used 27 vCPU-minutes."]}}